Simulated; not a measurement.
{"formula": "Y4AlSeS2", "space_group": "P2/m", "property": "orbital make-up of the electronic states", "method": {"name": "r²SCAN, with Löwdin's projections of the states", "program": "our DFT code", "known_error": "In our tests on 61 crystals, our DFT code and VASP agreed within 0.05 eV on a centre and 1 point on a share nine times in ten, but another choice of orbitals often changes a share by 10 to 60% of itself, and typically moves a centre by 0.1 eV, or by 0.3 for an early metal's d and 0.7 for a metal's p."}, "notes": ["Our DFT code projects the states on free atoms' orbitals, made orthogonal by Löwdin's method, and our own script averages over energy, so counts and shares are approximate.", "A shell's centre is the mean energy of the middle 80% of its filled states, over all its element's atoms, and its marks are the means around their 10% and 90% points. Its count includes its share of the bonds, so a formally empty shell has one too.", "Energies are from the Fermi level, and states are counted down to −17 eV. A shell may have gaps between its marks, so its centre is a mean and needn't be a level. Weight in a distant band can pull a mark far out, and the centre too.", "Densities of states are of both spins, and are converged to about 5%, except beside narrow peaks and in dips. Those at the Fermi level are averaged over about 0.1 eV, so beside a steep edge they take in its tail.", "The rest of the states lies in shells that aren't named, such as most elements' outer s, or in no orbital, as between the atoms. Most metals' empty p shells aren't projected on, so their neighbours' counts and shares take in part of that weight.", "The d shell of Y is wide enough to take in part of the neighbours' states, so its weight in the filled states and at the Fermi level can be too high.", "These states are calculated without spin–orbit coupling, which would split Se 4p."], "values": {"filled_shells": {"Y 4d": {"electrons_per_atom": 2.1, "centre_eV": -3.17, "lower_mark_eV": null, "upper_mark_eV": -0.5}, "Al 3p": {"electrons_per_atom": 2.4, "centre_eV": -1.27, "lower_mark_eV": -3.7, "upper_mark_eV": -0.6}, "Se 4p": {"electrons_per_atom": 4.6, "centre_eV": -4.72, "lower_mark_eV": -5.9, "upper_mark_eV": -3.8}, "S 3p": {"electrons_per_atom": 4.7, "centre_eV": -5.19, "lower_mark_eV": -6.2, "upper_mark_eV": -4.4}}, "states_at_the_fermi_level_per_eV_per_atom": 0.37, "mean_states_per_eV_per_atom_in_ranges_from_the_fermi_level": {"−1.5 to 0 eV": 0.49, "−0.3 to 0 eV": 0.3, "0 to 0.3 eV": 0.41, "0 to 1.5 eV": 0.51}, "shares_at_the_fermi_level_percent": {"Y 4d": 73, "Al 3p": 13, "S 3p": 4, "Se 4p": 3, "the rest": 7}, "states_at_the_fermi_level_per_eV_per_atom_of_its_element": {"Y 4d": 0.54, "Al 3p": 0.37, "Se 4p": 0.076, "S 3p": 0.066}}, "structure": {"cell": {"a": 7.079, "b": 3.921, "c": 7.111, "beta": 108.5}, "sites": [["Y", "2m", 0.2592, 0, 0.7601], ["Y", "2n", 0.261, 0.5, 0.2553], ["Al", "1a", 0, 0, 0], ["Se", "1f", 0, 0.5, 0.5], ["S", "1e", 0.5, 0.5, 0], ["S", "1g", 0.5, 0, 0.5]], "relaxed_in": "r²SCAN", "starting_structure": "a calculated one from the Alexandria database"}, "ground_state": {"method": "r²SCAN", "program": "our DFT code", "energy_above_hull_meV_per_atom": 74, "magnetic_order": "none"}, "notes_on_the_results": {"notes": ["Part of Y 4d lies far down, among the s bands, which pull its lower mark down to −9.1 eV, so that isn't given as a value.", "Within 1.5 eV of the Fermi level the density of states, per eV and atom and averaged over about 0.1 eV, is highest (0.78) at −1.40 eV. It stays above half of that from −1.63 to −0.68 eV, which reaches beyond those 1.5 eV. Within 1.5 eV of the Fermi level it is lowest (0.24) at −0.35 eV."]}, "run_times": {"this_property": ["Our DFT code, r²SCAN single point with density of states (8 atoms, 324 k-points, 1,700-point k-mesh for the density of states): 44 s on 16 vCPUs (AMD EPYC)."]}}